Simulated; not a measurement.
{"formula": "SiTe2", "space_group": "Ibam", "property": "electric field gradients and quadrupole couplings", "method": {"name": "r²SCAN+rVV10", "program": "dft", "known_error": "In our tests on 74 crystals, 83 quadrupole couplings of various elements lay typically 10% from the measured ones, and within 25% four times in five, though small ones can be far off."}, "notes": ["The gradients are for atoms at rest. Vzz is the tensor's principal value of largest size.", "Spin–orbit coupling is left out, which can move the gradients at and beside Te. In our tests it moved some heavy elements' by next to nothing, and Bi's in Bi₂Se₃ by over half.", "The remaining notes are on the crystal's structure and ground state.", "The ground state's two gaps alone don't show whether spin–orbit coupling has inverted the bands.", "With spin–orbit coupling a gap in r²SCAN+rVV10 is usually too narrow, unless the bands are inverted, so it needn't be nearer the real one than the gap without."], "caution": "Some of these results are doubtful; see the notes after them.", "values": {"sites": {"Si": {"Vzz_1e21_V_per_m2": 0.37, "asymmetry": 0.83, "Vzz_axis": "along b"}, "Te": {"Vzz_1e21_V_per_m2": -55.4, "asymmetry": 0.49}}}, "structure": {"cell": {"a": 6.791, "b": 9.486, "c": 6.438}, "sites": [["Si", "4a", 0, 0, 0.25], ["Te", "8j", 0.2185, 0.1326, 0]], "relaxed_in": "r²SCAN+rVV10", "starting_structure": "a calculated one from the Alexandria database"}, "ground_state": {"method": "r²SCAN+rVV10", "program": "dft", "energy_above_hull_meV_per_atom": 32, "magnetic_order": "none"}, "notes_on_the_results": {"notes": ["By Löwdin's projections, Si's p orbital along the axis of Vzz holds 0.85 electrons, and the two across it 0.81 each on average. These counts move charge from anions to cations, so they compare only between sites with like neighbours, and to about 0.03 electron. In our tests an imbalance of under 0.2 electron followed the gradient poorly.", "Where the asymmetry is near 1, Vzz's sign and axis say little.", "The remaining notes are on the crystal's structure and ground state.", "The crystal's relaxation moved far from the starting structure.", "The crystal lies 32 meV per atom above another structure of this formula, one built by analogy with a form of SiS₂, in space group P2_1/c, whose strongest bonds, judged by their lengths, form a three-dimensional network.", "In r²SCAN+rVV10, a gap as narrow as this crystal's is often half the real one, or less."]}, "run_times": {"this_property": ["r²SCAN+rVV10 single point with electric field gradients (6 atoms, 192 k-points): 8 s on 4 vCPUs (AMD EPYC).", "r²SCAN+rVV10 single point (6 atoms, 192 k-points): 12 s on 4 vCPUs (AMD EPYC).", "Together these used 80 vCPU-seconds."]}}